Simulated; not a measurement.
{"formula": "Mg3CoO4", "space_group": "Cmmm", "property": "phonon spectrum", "method": {"name": "harmonic phonons by finite displacements in r²SCAN+U", "program": "The DFT code for the forces and phonopy 4.13 for the interpolation, with our own scripts for the force constants and sums", "known_error": "In our tests of r²SCAN on magnetic insulators, mostly with a U, the highest optical frequency at Γ, without any longitudinal shift, was typically 1% from the measured one and at worst 35% (17 crystals), and the entropy, which lacks the spins' part, up to 22% too low (4)."}, "notes": ["The force constants are from frozen waves at 12 distinct wavevectors, on a superlattice that is at least 10 Å across.", "Its magnetic state has less symmetry than its space group, as has any distortion that comes with it, which can split modes, and where it makes two kinds of one named point, the softer is listed.", "The LO–TO splitting is from Born charges and ε∞ found by perturbation theory with PBEsol+U, on the crystal as relaxed in PBEsol+U, with a U of 3.32 eV on Co, so the longitudinal modes and the highest frequency are less sure than the rest.", "The optical frequencies at Γ are without the shift of the longitudinal modes.", "The sums over the modes are given whether or not the crystal survives to each temperature, and leave out anharmonicity, thermal expansion and the spins' part.", "An instability between the calculated wavevectors could be missed, as could a weak one to a uniform strain.", "The Debye temperature is that of a Debye spectrum with the same mean frequency, and can lie far from the usual one, which rests on the sound waves.", "The dispersion's lines are in the reciprocal axes of the conventional cell, and run from Γ up to the wave that doubles the primitive cell. A point with * is interpolated, which is least sure for the lowest branches, and can make a real mode imaginary. At ζ = 0 the longitudinal modes have their shift for that direction. The moments make some equivalent directions unlike. Each line is only one of those, and its indices don't say which.", "Wavevectors q are in the reciprocal axes of the conventional cell. After ≡ comes the shortest equivalent one.", "The remaining notes are on the crystal's structure and ground state.", "In our tests on oxides, the gap in r²SCAN with a U missed measured ones by 0.5 eV on average, and was about as often too wide as too narrow.", "r²SCAN+U can choose the wrong magnetic order, or give one to a crystal that really has none."], "caution": "Some of these results are doubtful; see the notes after them.", "structure": {"cell": {"a": 5.959, "b": 8.451, "c": 2.984}, "sites": [["Mg", "2a", 0, 0, 0], ["Mg", "4f", 0.25, 0.25, 0.5], ["Co", "2b", 0.5, 0, 0], ["O", "4h", 0.2455, 0, 0.5], ["O", "4i", 0, 0.2468, 0]], "relaxed_in": "r²SCAN+U (U = 2.3 eV on Co)", "starting_structure": "a calculated one from the Open Quantum Materials Database"}, "values": {"has_imaginary_modes": false, "highest_frequency_cm-1": 673, "optical_frequencies_at_gamma_cm-1": [211, 223, 237, 265, 271, 285, 344, 348, 350, 351, 372, 385, 395, 397, 440, 443, 477, 506, 541, 556, 585], "highest_longitudinal_frequency_at_gamma_cm-1": 670, "frequencies_at_zone_boundary_cm-1": {"q = (1/2, 1/2, 0)": [146, 146, 167, 171, 224, 243, 274, 314, 325, 326, 336, 375, 378, 382, 383, 400, 408, 431, 433, 446, 531, 553, 633, 673], "q = (1, 0, 0) ≡ (0, 1, 0)": [161, 164, 202, 206, 216, 248, 262, 307, 319, 322, 349, 357, 362, 407, 411, 411, 419, 422, 439, 457, 551, 561, 589, 626], "q = (1, 0, 1/2)": [186, 201, 206, 260, 277, 281, 283, 285, 336, 344, 349, 350, 375, 398, 433, 440, 447, 447, 486, 513, 532, 542, 555, 583], "q = (1/2, 1/2, 1/2)": [187, 212, 217, 265, 275, 312, 325, 329, 338, 395, 396, 403, 404, 411, 424, 427, 429, 437, 438, 450, 533, 544, 544, 564], "q = (0, 0, 1/2)": [192, 216, 243, 259, 302, 303, 319, 339, 363, 366, 372, 372, 391, 403, 428, 433, 452, 458, 484, 486, 489, 491, 559, 588]}, "dispersion_cm-1": {"(ζ, 0, 0)": {"ζ = 0": [0, 0, 0, 211, 225, 237, 265, 271, 285, 344, 348, 350, 351, 373, 395, 395, 440, 443, 470, 506, 541, 556, 585, 667], "ζ = 1/4*": [66, 76, 122, 205, 226, 240, 257, 278, 283, 351, 357, 361, 365, 371, 390, 398, 435, 444, 455, 469, 526, 583, 599, 667], "ζ = 1/2*": [129, 148, 194, 199, 232, 232, 250, 274, 327, 334, 374, 377, 380, 387, 391, 400, 403, 411, 415, 487, 507, 591, 617, 657], "ζ = 3/4*": [161, 180, 192, 210, 214, 239, 273, 284, 309, 348, 356, 360, 378, 395, 398, 404, 408, 414, 425, 480, 522, 575, 618, 630], "ζ = 1": [161, 164, 202, 206, 216, 248, 262, 307, 319, 322, 349, 357, 362, 407, 411, 411, 419, 422, 439, 457, 551, 561, 589, 626]}, "(0, ζ, 0)": {"ζ = 0": [0, 0, 0, 211, 224, 238, 265, 271, 285, 344, 348, 350, 351, 377, 386, 395, 439, 443, 477, 499, 541, 556, 585, 665], "ζ = 1/4*": [53, 54, 82, 210, 226, 238, 264, 270, 282, 345, 352, 360, 362, 381, 388, 396, 437, 441, 462, 486, 539, 560, 590, 661], "ζ = 1/2*": [102, 104, 156, 208, 226, 242, 266, 269, 271, 347, 356, 377, 385, 393, 400, 401, 426, 435, 436, 457, 542, 562, 596, 650], "ζ = 3/4*": [142, 144, 204, 206, 215, 257, 263, 270, 288, 348, 361, 362, 379, 403, 406, 418, 420, 428, 431, 443, 553, 556, 594, 634], "ζ = 1": [161, 164, 202, 206, 216, 248, 262, 307, 319, 322, 349, 357, 362, 407, 411, 411, 419, 422, 439, 457, 551, 561, 589, 626]}, "(0, 0, ζ)": {"ζ = 0": [0, 0, 0, 212, 223, 237, 265, 271, 286, 344, 348, 350, 351, 373, 385, 397, 440, 442, 477, 506, 541, 556, 585, 655], "ζ = 1/8*": [66, 77, 119, 225, 227, 240, 264, 288, 313, 356, 359, 369, 372, 378, 381, 397, 432, 456, 461, 494, 531, 550, 576, 657], "ζ = 1/4": [128, 146, 201, 233, 252, 268, 277, 325, 357, 367, 370, 380, 386, 400, 406, 417, 427, 435, 462, 483, 508, 532, 554, 652], "ζ = 3/8*": [176, 197, 234, 247, 280, 281, 340, 346, 359, 360, 361, 386, 403, 405, 410, 418, 426, 471, 472, 484, 502, 506, 533, 625], "ζ = 1/2": [192, 216, 243, 259, 302, 303, 319, 339, 363, 366, 372, 372, 391, 403, 428, 433, 452, 458, 484, 486, 489, 491, 559, 588]}}, "density_of_states": {"bin_width_cm-1": 40, "percent_of_modes": [0, 0, 1, 2, 6, 7, 8, 8, 7, 18, 17, 8, 3, 7, 4, 3, 1]}, "mean_frequency_cm-1": 374, "mean_frequency_by_element_cm-1": {"Mg": 344, "Co": 220, "O": 435}, "debye_temperature_of_the_mean_frequency_K": 718, "widest_gap_cm-1": 0, "zero_point_energy_meV_per_atom": 69.6, "vibrational_free_energy_meV_per_atom": {"50 K": 70, "100 K": 69, "200 K": 64, "298 K": 52, "600 K": -21, "1000 K": -173}, "vibrational_entropy_J_per_K_mol_atoms": {"50 K": 0.2, "100 K": 1.9, "200 K": 8.5, "298 K": 15.1, "600 K": 30.1, "1000 K": 42.3}, "isochoric_heat_capacity_J_per_K_mol_atoms": {"50 K": 0.8, "100 K": 5.0, "200 K": 14.3, "298 K": 18.9, "600 K": 23.2, "1000 K": 24.3}, "isochoric_specific_heat_at_298_K_J_per_g_K": 0.773, "mean_on_site_force_constant_N_per_m": {"Mg": 184, "Co": 191, "O": 189}, "rms_displacement_along_one_axis_at_298_K_Å": {"Mg": 0.064, "Co": 0.061, "O": 0.065}, "rms_displacement_along_one_axis_at_0_K_Å": {"Mg": 0.047, "Co": 0.038, "O": 0.051}, "rms_displacement_by_axis_at_298_K_Å": {"Mg": {"a": 0.064, "b": 0.064, "c": 0.064}, "Co": {"a": 0.062, "b": 0.061, "c": 0.061}, "O": {"a": 0.065, "b": 0.065, "c": 0.065}}}, "ground_state": {"method": "r²SCAN+U", "program": "dft", "energy_above_hull_meV_per_atom": 2, "magnetic_order": "antiferromagnetic"}, "notes_on_the_results": {"notes": ["The zone's boundary is listed only where a wave doubles the cell. The softest mode there has 71% of its kinetic energy on Co, 15% on Mg and 14% on O. Co moves furthest.", "The spectrum has no gap wider than 6 cm⁻¹.", "The forces are those of its calculated antiferromagnetic order at 0 K.", "Its d or f orbitals are ordered, and how its modes split depends on which of their states the search found."]}, "run_times": {"this_property": ["r²SCAN+U single point, 103 runs (spin-polarised): from 7 s (16 atoms, 128 k-points) to 1.9 min (64 atoms, 32 k-points) on 16 vCPUs, summing to 61 min.", "PBEsol+U single point, 4 runs (16 atoms, spin-polarised): from 7 s to 10 s (both of those: 60 k-points) on 4 vCPUs (Intel Xeon), summing to 33 s.", "PBEsol+U search for the lowest filling of the orbitals, 2 runs (16 atoms, 20 k-points, spin-polarised, light settings): 6 to 25 s each on 4 vCPUs (Intel Xeon).", "PBEsol+U relaxation, 2 runs (16 atoms, spin-polarised): 11 s (270 k-points, 2 steps) and 13 s (60 k-points, 6 steps) on 16 vCPUs (Intel Xeon).", "PBEsol+U single point with band energies, 2 runs (16 atoms, 270 k-points, spin-polarised): 10 s (bands at 50 k-points) and 43 s (bands at 130 k-points) on 16 vCPUs (Intel Xeon).", "PBEsol+U DFPT permittivity and Born charges with their ground state (16 atoms, 120 k-points, further k-points of its own for the field's response, spin-polarised): 28 s on 16 vCPUs (AMD EPYC).", "phonopy, phonon spectrum and thermal properties from given force constants (8 atoms): 4 s on 4 vCPUs (AMD EPYC).", "phonopy, phonon density of states from given force constants (8 atoms): 3 s on 4 vCPUs (AMD EPYC).", "phonopy, phonon dispersion from given force constants (8 atoms): 2 s on 4 vCPUs (AMD EPYC).", "Together these used 17 vCPU-hours."]}}